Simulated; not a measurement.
{"formula": "BaMoO4", "space_group": "I4_1/a", "property": "the optical frequencies, with the atoms that move in each", "method": {"name": "lattice dynamics at Γ, starting from the crystal as relaxed in HSE06", "program": "our DFT code", "run_in": "HSE06", "as_run": ["Our DFT code calculated the vibrations at Γ by perturbation theory in HSE06, for the relaxed crystal. The force constants come from a coarser k-mesh than usual, and are corrected by the change that r²SCAN shows between the two."], "in_general": "The harmonic frequencies at the zone centre of the primitive cell are calculated in the ground state's own method and magnetic order, for a metal or an insulator. They leave out the longitudinal shift, anharmonicity and the rest of the zone, so they can't show that a crystal is stable. Against 15 or more crystals' measurements, r²SCAN's and HSE06's highest frequency was typically 2 or 3% off, more if soft. Our DFT code gives the force constants, or VASP the forces on displaced atoms, from which our own scripts take them. The scripts impose the crystal's symmetry and the acoustic sum rule, and find the modes."}, "notes": ["Our DFT code calculated the vibrations at Γ by perturbation theory in HSE06, for the relaxed crystal. The force constants come from a coarser k-mesh than usual, and are corrected by the change that r²SCAN shows between the two."], "values": {"lowest_optical_vibration_at_Γ_in_cm⁻¹": 81, "highest_vibration_at_Γ_without_the_longitudinal_shift_in_cm⁻¹": 937}, "structure": {"origin_choice": 2, "cell": {"a": 5.622, "c": 12.797}, "sites": [["Ba", "4a", 0, 0.25, 0.125], ["Mo", "4b", 0, 0.25, 0.625], ["O", "16f", 0.118, 0.0184, 0.7016]], "relaxed_in": "HSE06", "starting_structure": "a measured one from the Crystallography Open Database"}, "notes_on_the_results": {"notes": ["Optical vibrations at Γ in cm⁻¹, each with the element that has the largest share of its kinetic energy: 81 (52% Mo), 81 (×2, 77% Ba), 102 (×2, 51% O), 105 (×2, 43% Mo), 116 (53% Ba), 125 (74% Ba), 134 (×2, 69% O), 149 (100% O), 187 (×2, 86% O), 206 (100% O), 291 (85% O), 323 (×2, 82% O), 325 (100% O), 326 (99% O), 358 (92% O), 366 (×2, 88% O), 375 (97% O), 377 (100% O), 812 (×2, 77% O), 817 (80% O), 829 (×2, 77% O), 860 (78% O), 935 (100% O), 937 (100% O). In a polar crystal these are the transverse frequencies.", "Each element's frequency in cm⁻¹, if one of its atoms moved in every primitive cell, all in step, with the other atoms held, as a root mean square over sites and directions: Ba 94, Mo 417 and O 508. The root mean square of all the frequencies at Γ, with the three acoustic ones as zero, is 450 cm⁻¹."]}, "run_times": {"this_calculation": ["Our DFT code, HSE06 DFPT Γ-point phonons with their ground state (12 atoms, 3×3×3 k-mesh): 14 min on 16 vCPUs (Intel Xeon).", "Our DFT code, r²SCAN DFPT Γ-point phonons with their ground state, 2 runs (12 atoms): 95 s (3×3×3 k-mesh) and 3.5 min (4×4×4 k-mesh) on 16 vCPUs (Intel Xeon).", "Together these used 5.1 vCPU-hours."]}}